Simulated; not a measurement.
{"formula": "C5H5Cl2N3", "space_group": "Iba2", "property": "effective masses", "method": {"name": "r²SCAN+rVV10 without spin–orbit coupling or phonons, as the bare bands' conductivity masses, averaged over each edge's carriers at 300 K", "program": "The DFT code and BoltzTraP2 26.3.1"}, "notes": ["A carrier's mass is the harmonic mean over directions.", "The distance to the next band is the least at one k-point, among the states within 0.1 eV of the edge.", "Values are capped at 50 mₑ. A heavier mass is only rough, and the interpolation's noise can make it far too light.", "Coordinates of k are in the reciprocal axes of the conventional cell.", "The remaining notes are on the crystal's structure and ground state.", "In a crystal of molecules, the gap in r²SCAN+rVV10 was typically 35 to 45% narrower than by G₀W₀ in our tests."], "values": {"electron_mass_mₑ": 3.6, "electron_masses_by_direction_mₑ": {"along c": 1.4, "along a": 8.4, "along b": "over 50"}, "electron_density_of_states_mass_mₑ": 8.6, "effective_density_of_conduction_states_at_300_K_per_cm3": 6.3e+20, "conduction_bottom_at": "near k = (0, 0.17, 0.43)", "distance_to_the_next_conduction_band_eV": 0.0, "hole_mass_mₑ": 3.2, "hole_masses_by_direction_mₑ": {"along b": 1.4, "along c": 6.0, "along a": 14}, "hole_density_of_states_mass_mₑ": 4.9, "effective_density_of_valence_states_at_300_K_per_cm3": 2.7e+20, "valence_top_at": "zone-boundary point k = (0, 1, 0)", "distance_to_the_next_valence_band_eV": 0.02}, "structure": {"cell": {"a": 11.432, "b": 23.038, "c": 4.897}, "sites": [["C", "8c", 0.1441, 0.133, 0], ["C", "8c", 0.1719, 0.3473, 0.28], ["C", "8c", 0.179, 0.4161, 0.6291], ["C", "8c", 0.2002, 0.092, 0.1595], ["C", "8c", 0.2081, 0.164, 0.8104], ["H", "8c", 0.0278, 0.339, 0.0452], ["H", "8c", 0.0316, 0.4444, 0.8049], ["H", "8c", 0.0512, 0.1406, 0.0229], ["H", "8c", 0.1417, 0.2939, 0.9551], ["H", "8c", 0.1548, 0.4698, 0.9553], ["N", "8c", 0.1029, 0.3184, 0.1001], ["N", "8c", 0.1171, 0.4554, 0.7809], ["N", "8c", 0.1186, 0.3865, 0.4406], ["Cl", "8c", 0.1238, 0.0518, 0.3992], ["Cl", "8c", 0.1402, 0.2146, 0.6]], "relaxed_in": "r²SCAN+rVV10", "starting_structure": "a measured one from the Crystallography Open Database"}, "ground_state": {"method": "r²SCAN+rVV10", "program": "dft", "energy_above_hull_meV_per_atom": 211, "magnetic_order": "none"}, "notes_on_the_results": {"notes": ["Electrons, whose edge lies at a point near k = (0, 0.17, 0.43): 1.40 mₑ along c, 8.38 along a and 860 along b, with a harmonic mean of 3.59. Their density-of-states mass, with all bands and valleys, is 8.56 mₑ. At the edge's own wavevector, the next band lies 0.04 eV higher. Among the states within 0.1 eV of the edge, that vertical distance falls to zero."], "on_the_method": {"known_error": "We have no test on crystals of molecules or on bands as narrow as its electrons' and holes', whose masses depend strongly on the functional, and whose real carriers often hop as small polarons."}}, "run_times": {"this_property": ["r²SCAN+rVV10 single point with band energies, 7 runs (60 atoms, 15 k-points): from 6 s (bands at 5 k-points) to 3.9 min (bands at 320 k-points) on 16 vCPUs, summing to 11 min.", "BoltzTraP2, band interpolation and Boltzmann transport (60 atoms, 8 bands, 383 irreducible k-points): 9 s on 4 vCPUs (AMD EPYC).", "Together these used 2.8 vCPU-hours."]}}